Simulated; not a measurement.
{"material": "amorphous Y₂Zr₂O₇ on monolayer WSe₂", "family": "amorphous insulators on monolayer channels", "design": {"channel": "WSe2", "host": "Zr", "guest": "Y", "share": 0.5, "nitrogen": 0}, "what": "one cell of amorphous Y₂Zr₂O₇", "formula": "Y18Zr18O63", "method": "Quenched from the melt with the learned potential PET-MAD, which also gave the vibrations, and relaxed with its cell in r²SCAN (our DFT code). The gap with vibrations is from one snapshot, so its difference from the gap at rest is noisy. A gap is at Γ. It passes over one filled level for every 20 anions, and up to as many empty ones that are spread over fewer than ten atoms. The optical permittivity is from r²SCAN in VASP.", "check_against_measurements": {"summary": "This method failed its check, against 20 barriers for holes by photoemission on MoS₂ and WS₂ of one or more layers. A change of insulator was 1.31 eV off (root mean square), where 0.5 was allowed and predicting no change gives 1.28. The values were 1.0 eV off, and the worst, one each of TiO₂ and ZnO, 2.5 eV. Three changes of channel on silica were 0.95 eV off, against 0.57. Six conduction edges by internal photoemission were from 0.4 eV too low to 1.4 eV too high. These figures are from before hydrogen was tethered to the anions in the melt. The channel's gap, which the barrier for electrons subtracts, is unchecked, as are the density, the permittivity and the bonds.", "properties": {}}, "caveats": ["By our own rule, a cell is partly crystallised if its cations' strongest Bragg peak is over half a perfect crystal's. Glassy ones have 0.15 to 0.4 of it, and some lie between.", "The hybrid's gaps of these glasses can miss those of real films by about 2 eV either way. Silica's is 9.9 eV against a measured 8.9 (Afanas'ev and Stesmans, 2000)."], "quench_ps": 13.8, "partly_crystallised": false, "density_g_cm3": 5.339, "optical_permittivity_zz": 4.211, "gap_ev": {"r2scan": 4.291, "hse06": 5.362, "dielectric_dependent_pbe0": 6.005, "dielectric_dependent_pbe0_with_vibrations": 5.634}, "cations": {"Y": {"anions_around": 6.611, "median_bond_angstrom": 2.309}, "Zr": {"anions_around": 6.389, "median_bond_angstrom": 2.127}}, "largest_force_left_ev_angstrom": 0.066, "structure_from_learned_potential": {"lattice_angstrom": [[10.983, 0.0, 0.0], [0.0, 10.983, 0.0], [0.0, 0.0, 10.983]], "sites_fractional": [["O", 0.2292, 0.5896, 0.9727], ["Zr", 0.2699, 0.2206, 0.979], ["O", 0.5381, 0.7481, 0.0399], ["O", 0.2161, 0.3398, 0.1168], ["Zr", 0.8805, 0.4438, 0.5421], ["Zr", 0.999, 0.0142, 0.8587], ["O", 0.9795, 0.6427, 0.2101], ["Zr", 0.1061, 0.5245, 0.1219], ["O", 0.5047, 0.5566, 0.6038], ["O", 0.0109, 0.6426, 0.9768], ["Y", 0.6715, 0.2545, 0.3705], ["O", 0.3262, 0.5774, 0.4662], ["O", 0.7792, 0.9097, 0.0925], ["O", 0.0072, 0.6325, 0.7401], ["O", 0.1406, 0.7145, 0.4072], ["Y", 0.149, 0.986, 0.1592], ["Y", 0.7092, 0.9712, 0.8973], ["Y", 0.1438, 0.5928, 0.5713], ["O", 0.77, 0.6552, 0.0736], ["Y", 0.3293, 0.4854, 0.8348], ["O", 0.5447, 0.0733, 0.5504], ["O", 0.4909, 0.3358, 0.6745], ["Zr", 0.9643, 0.7656, 0.3721], ["Y", 0.9609, 0.2442, 0.089], ["O", 0.0918, 0.9327, 0.7306], ["O", 0.3131, 0.8157, 0.941], ["O", 0.7941, 0.8552, 0.3522], ["O", 0.7216, 0.3851, 0.874], ["O", 0.4339, 0.3001, 0.999], ["Zr", 0.4803, 0.1539, 0.7003], ["Zr", 0.9197, 0.7848, 0.0615], ["O", 0.8734, 0.8492, 0.8722], ["Y", 0.4105, 0.3951, 0.1975], ["O", 0.94, 0.6301, 0.5079], ["O", 0.2535, 0.4341, 0.6484], ["O", 0.2057, 0.3194, 0.8408], ["O", 0.6548, 0.4355, 0.1129], ["O", 0.9327, 0.3977, 0.736], ["O", 0.6251, 0.1611, 0.8176], ["Zr", 0.3153, 0.7308, 0.3634], ["Zr", 0.6333, 0.4654, 0.7124], ["Y", 0.6528, 0.785, 0.2076], ["Y", 0.2153, 0.0058, 0.5138], ["O", 0.4915, 0.6781, 0.2973], ["O", 0.4466, 0.5362, 0.0603], ["O", 0.3605, 0.0985, 0.8362], ["Zr", 0.3888, 0.4115, 0.5198], ["O", 0.2973, 0.1821, 0.6138], ["Y", 0.1386, 0.7487, 0.8519], ["Zr", 0.1406, 0.2781, 0.6614], ["O", 0.3394, 0.8431, 0.514], ["O", 0.5603, 0.0311, 0.0362], ["O", 0.3087, 0.3409, 0.3726], ["O", 0.2716, 0.6643, 0.7248], ["O", 0.0221, 0.1264, 0.2362], ["O", 0.7339, 0.6278, 0.3234], ["O", 0.5428, 0.422, 0.4003], ["Zr", 0.9077, 0.5227, 0.8688], ["Y", 0.6315, 0.2403, 0.037], ["O", 0.5176, 0.5568, 0.8324], ["O", 0.7436, 0.3189, 0.6223], ["O", 0.2547, 0.5943, 0.2109], ["Y", 0.444, 0.7489, 0.6677], ["O", 0.7951, 0.8892, 0.591], ["O", 0.9451, 0.4292, 0.0212], ["O", 0.8136, 0.3903, 0.3875], ["O", 0.0935, 0.1251, 0.9899], ["Y", 0.8382, 0.7258, 0.6765], ["Zr", 0.8137, 0.2383, 0.7843], ["O", 0.2553, 0.0681, 0.331], ["O", 0.3176, 0.0584, 0.071], ["O", 0.9897, 0.8752, 0.2139], ["O", 0.8309, 0.1561, 0.9594], ["O", 0.0193, 0.3991, 0.2357], ["Zr", 0.6181, 0.5734, 0.9921], ["O", 0.7754, 0.2133, 0.1954], ["Y", 0.4335, 0.0507, 0.235], ["O", 0.7791, 0.0924, 0.4363], ["Zr", 0.3569, 0.6943, 0.0794], ["O", 0.5834, 0.9496, 0.3075], ["O", 0.0691, 0.8872, 0.9914], ["O", 0.5862, 0.7709, 0.5243], ["O", 0.8294, 0.0515, 0.7535], ["O", 0.5221, 0.2258, 0.2305], ["Zr", 0.5962, 0.6021, 0.4346], ["Y", 0.1273, 0.2664, 0.3464], ["Zr", 0.6573, 0.9379, 0.4794], ["Y", 0.9245, 0.0435, 0.5722], ["O", 0.7496, 0.6096, 0.8228], ["Y", 0.845, 0.0248, 0.2522], ["O", 0.3138, 0.8392, 0.2053], ["O", 0.0295, 0.9175, 0.4623], ["O", 0.0797, 0.1626, 0.5162], ["O", 0.5316, 0.9, 0.7949], ["O", 0.0625, 0.4, 0.5214], ["Y", 0.8276, 0.4947, 0.21], ["O", 0.0051, 0.1779, 0.7479], ["Zr", 0.4238, 0.9605, 0.9356], ["O", 0.735, 0.5609, 0.5873]]}, "structure_after_r2scan": {"lattice_angstrom": [[11.005, 0.011, -0.303], [0.011, 10.96, -0.005], [-0.303, -0.005, 10.968]], "sites_fractional": [["O", 0.2305, 0.5818, 0.9731], ["Zr", 0.2656, 0.2151, 0.9823], ["O", 0.5211, 0.7743, 0.0371], ["O", 0.2142, 0.3197, 0.1348], ["Zr", 0.8821, 0.4459, 0.5341], ["Zr", 0.0005, 0.0033, 0.8695], ["O", 0.9796, 0.6438, 0.1995], ["Zr", 0.0942, 0.5266, 0.111], ["O", 0.5075, 0.5726, 0.6244], ["O", 0.9928, 0.6379, 0.9679], ["Y", 0.6559, 0.2565, 0.4189], ["O", 0.3195, 0.5783, 0.4723], ["O", 0.7744, 0.9144, 0.0899], ["O", 0.9895, 0.6239, 0.7249], ["O", 0.1343, 0.719, 0.4162], ["Y", 0.1467, 0.984, 0.1651], ["Y", 0.7021, 0.9822, 0.9067], ["Y", 0.1379, 0.5867, 0.5655], ["O", 0.7572, 0.6746, 0.0987], ["Y", 0.3271, 0.4717, 0.8349], ["O", 0.555, 0.0967, 0.5462], ["O", 0.4907, 0.3346, 0.6807], ["Zr", 0.9572, 0.7828, 0.3878], ["Y", 0.9545, 0.2441, 0.0689], ["O", 0.0737, 0.9126, 0.7341], ["O", 0.3033, 0.814, 0.9351], ["O", 0.7841, 0.8718, 0.3421], ["O", 0.765, 0.3697, 0.8507], ["O", 0.4172, 0.3218, 0.0088], ["Zr", 0.478, 0.1483, 0.7056], ["Zr", 0.9104, 0.7831, 0.0662], ["O", 0.8573, 0.8564, 0.8684], ["Y", 0.3923, 0.4023, 0.2059], ["O", 0.9408, 0.6052, 0.4697], ["O", 0.2503, 0.4272, 0.648], ["O", 0.2034, 0.308, 0.8366], ["O", 0.6894, 0.4409, 0.0869], ["O", 0.9517, 0.376, 0.7086], ["O", 0.6273, 0.1695, 0.8327], ["Zr", 0.3037, 0.7274, 0.3644], ["Zr", 0.6369, 0.4616, 0.7235], ["Y", 0.6407, 0.7987, 0.2196], ["Y", 0.2367, 0.0187, 0.4984], ["O", 0.4899, 0.7055, 0.3343], ["O", 0.472, 0.5577, 0.1062], ["O", 0.3688, 0.1068, 0.8538], ["Zr", 0.3893, 0.4176, 0.5279], ["O", 0.3027, 0.171, 0.6251], ["Y", 0.1298, 0.7387, 0.847], ["Zr", 0.1292, 0.2767, 0.6557], ["O", 0.3447, 0.8452, 0.5142], ["O", 0.5569, 0.0397, 0.0508], ["O", 0.312, 0.3373, 0.3833], ["O", 0.2666, 0.6608, 0.7252], ["O", 0.0212, 0.1326, 0.2249], ["O", 0.7225, 0.6373, 0.3379], ["O", 0.5439, 0.4384, 0.4235], ["Zr", 0.9133, 0.5008, 0.8487], ["Y", 0.6162, 0.2522, 0.0386], ["O", 0.5207, 0.5172, 0.8571], ["O", 0.7291, 0.3179, 0.6103], ["O", 0.2551, 0.5843, 0.212], ["Y", 0.4348, 0.7609, 0.6725], ["O", 0.8665, 0.8464, 0.5474], ["O", 0.0087, 0.4093, 0.975], ["O", 0.8054, 0.3775, 0.383], ["O", 0.0967, 0.1178, 0.9897], ["Y", 0.8141, 0.7404, 0.6962], ["Zr", 0.8108, 0.2135, 0.7518], ["O", 0.2644, 0.0793, 0.3202], ["O", 0.3164, 0.0506, 0.0756], ["O", 0.9821, 0.8759, 0.2162], ["O", 0.8564, 0.1178, 0.918], ["O", 0.0022, 0.4009, 0.2136], ["Zr", 0.6197, 0.5879, 0.0026], ["O", 0.7797, 0.1983, 0.1439], ["Y", 0.4431, 0.0698, 0.2377], ["O", 0.7917, 0.0975, 0.4363], ["Zr", 0.349, 0.6957, 0.0805], ["O", 0.5719, 0.9574, 0.3352], ["O", 0.0659, 0.8756, 0.996], ["O", 0.624, 0.7868, 0.5728], ["O", 0.7762, 0.0371, 0.6816], ["O", 0.531, 0.2453, 0.2403], ["Zr", 0.5999, 0.6184, 0.4585], ["Y", 0.1246, 0.2737, 0.3345], ["Zr", 0.6802, 0.9533, 0.4932], ["Y", 0.954, 0.025, 0.5737], ["O", 0.7431, 0.6021, 0.8416], ["Y", 0.8453, 0.0377, 0.2465], ["O", 0.2959, 0.8285, 0.2029], ["O", 0.0567, 0.9346, 0.4378], ["O", 0.0901, 0.1626, 0.5103], ["O", 0.5167, 0.9209, 0.7925], ["O", 0.0633, 0.3946, 0.5062], ["Y", 0.8253, 0.5102, 0.2307], ["O", 0.9966, 0.1516, 0.7329], ["Zr", 0.4207, 0.9552, 0.9483], ["O", 0.7443, 0.5583, 0.6042]]}, "run_times": ["r²SCAN and HSE06 on the channel in our DFT code, 2 runs (3 to 12 atoms): 24 to 45 s each on 16 vCPUs (AMD EPYC, Intel Xeon).", "melt, quench and vibrations of the glass with PET-MAD, 6 runs (99 atoms): 1,968 to 2,516 s each on 4 vCPUs (AMD EPYC).", "r²SCAN relaxation of the glass in our DFT code, 6 runs (99 atoms): 97 to 996 s each on 16 vCPUs (AMD EPYC, Intel Xeon).", "levels of the glass in our DFT code, once with HSE06 and twice with dielectric-dependent PBE0, 6 runs (99 atoms): 216 to 471 s each on 16 vCPUs (AMD EPYC, Intel Xeon).", "melt and quench of the film with PET-MAD, 16 runs (133 atoms): 1,495 to 4,224 s each on 4 vCPUs (AMD EPYC).", "relaxation of the sheet on the film with PET-MAD and D3, 16 runs (169 atoms): 485 to 996 s each on 4 vCPUs (AMD EPYC).", "r²SCAN+rVV10 relaxation of the stack in our DFT code, 16 runs (169 atoms): 69 to 184 s each on 16 vCPUs (AMD EPYC, Intel Xeon)."]}